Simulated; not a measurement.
{"formula": "Ti2AuZn2", "space_group": "P4/mbm", "property": "electric field gradients and quadrupole couplings", "method": {"name": "r²SCAN", "program": "dft", "known_error": "These runs use the DFT code's usual PAW data, as the ground state did."}, "notes": ["The gradients are for atoms at rest. Vzz is the tensor's principal value of largest size. A coupling is the size of eQVzz/h, for the isotope's tabulated quadrupole moment Q (Stone, IAEA, INDC(NDS)-0833, 2021).", "Spin–orbit coupling is left out, which can move the gradients at and beside Au. In our tests it moved some heavy elements' by next to nothing, and Bi's in Bi₂Se₃ by over half.", "The gradients are those of the magnetic state, whose order, uneven filling of the orbitals or slight distortion can give a site a gradient or an asymmetry that the structure's symmetry forbids. Where it makes a site's atoms differ, the largest is given. An NQR line leaves out the hyperfine field of that order, which would split it."], "caution": "Some of these results are doubtful; see the notes after them.", "values": {"sites": {"Ti": {"Vzz_1e21_V_per_m2": -3.85, "asymmetry": 0.57, "isotope": "49Ti", "quadrupole_coupling_size_MHz": 23.0, "highest_NQR_line_MHz": 4.76}, "Au": {"Vzz_1e21_V_per_m2": 21.9, "asymmetry": 0.0, "Vzz_axis": "along c", "isotope": "197Au", "quadrupole_coupling_size_MHz": 289, "highest_NQR_line_MHz": 145}, "Zn": {"Vzz_1e21_V_per_m2": 0.65, "asymmetry": 0.74, "isotope": "67Zn", "quadrupole_coupling_size_MHz": 1.9, "highest_NQR_line_MHz": 0.526}}}, "structure": {"cell": {"a": 6.62, "c": 3.596}, "sites": [["Ti", "4g", 0.1673, 0.6673, 0], ["Au", "2b", 0, 0, 0.5], ["Zn", "4h", 0.3695, 0.8695, 0.5]], "relaxed_in": "r²SCAN", "starting_structure": "a calculated one from the Alexandria database"}, "ground_state": {"method": "r²SCAN", "program": "dft", "energy_above_hull_meV_per_atom": 103, "magnetic_order": "antiferromagnetic", "kind_of_order_is_decided_in_this_method": false}, "notes_on_the_results": {"notes": ["By Löwdin's projections in the DFT code, Au's d orbitals hold 9.63 electrons, and dxy + dx²−y² − (dxz + dyz)/2 − dz² is −0.05, with z along the axis of Vzz. These counts move charge from anions to cations, so they compare only between sites with like neighbours, and to about 0.03 electron. A positive imbalance makes Vzz more positive, but uneven p orbitals, which aren't counted, often outweigh it.", "The gradient at Au is less sure than the known error says. Those of linear gold(I) were 11 to 38% too small, and those of square-planar gold(III) up to 1.9 mm/s off, most of all where the measured one is near zero.", "At Ti and Zn, a coarser mesh of k-points may change the gradient by up to a quarter, or by 0.04 × 10²¹ V/m² where it is small.", "The remaining notes are on the crystal's structure and ground state.", "The magnetic order is undecided, since the lowest states are too close to rank with confidence. Only some starts reach its moments, and DFT often gives such a metal moments that the real one lacks, so this one's may not be real."]}, "run_times": {"this_property": ["r²SCAN single point with electric field gradients (20 atoms, 576 k-points, spin-polarised): 2.7 min on 16 vCPUs (Intel Xeon).", "r²SCAN single point with electric field gradients on a coarser k-mesh as a check (20 atoms, 288 k-points, spin-polarised): 2.0 min on 16 vCPUs (Intel Xeon).", "r²SCAN single point (20 atoms, 288 k-points, spin-polarised): 42 s on 16 vCPUs (AMD EPYC).", "Together these used 86 vCPU-minutes."]}}